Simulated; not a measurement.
{"formula": "Mg3PdZn", "space_group": "C2/m", "property": "optical response and colour of a metal", "method": {"name": "r²SCAN", "program": "dft", "known_error": "In our tests on 21 metals, its reflectance near 633 nm missed the measured one by 4 percentage points in the median, but by 19 to 28 in copper, TiN and AuAl₂, and in an earlier test by 38 in VN."}, "notes": ["The spectrum is that of independent particles, without local fields or spin–orbit coupling. The free electrons' damping isn't calculated, but taken as 0.1 eV. The transitions between bands are smeared by 0.1 eV, and their lifetimes, which would smooth peaks and dips, are left out.", "A reflectance is a flat surface's at normal incidence, and the colour is that of its mirror reflection in daylight. They and ε are means over polarisations. The film is free-standing and has that mean ε, and the sunlight is AM1.5G. The sphere is far smaller than the wavelength, and a value for a range is a mean over photon energy.", "The lowest plasmon is taken as the first energy at which ε₁ rises through zero with an ε₂ under 2, or under 5 if that zero is sharp. The strongest peak of energy loss can lie far higher. Over 8 eV ε₁ often grazes zero, so the plasmon can be many eV wide, and another zero could have counted. Its energy hasn't been tested against measurement."], "values": {"unscreened_plasma_energy_of_free_electrons_eV": 6.79, "least_unscreened_plasma_energy_over_polarisations_eV": 6.49, "polarisation_of_plasmon_and_onset": "none, as they are those of the mean ε", "lowest_plasmon_eV": 11.76, "interband_onset_eV": null, "reflectance_percent": {"450 nm": 74, "550 nm": 79, "633 nm": 76, "650 nm": 76}, "permittivity_at_633_nm": {"ε1": -22, "ε2": 22}, "interband_ε2": {"0.5 eV": 55, "0.75 eV": 35, "1 eV": 28, "1.25 eV": 30, "1.5 eV": 31, "2 eV": 21, "3 eV": 7.1, "5 eV": 2.9}, "plasmonic_quality_−ε1/ε2_at_633_nm": 0.98, "colour_CIELAB": {"L*": 91, "a*": -2, "b*": 3, "C*": 4}, "sunlight_absorbed_by_an_opaque_piece_percent": 23, "daylight_through_a_10_nm_film_percent": 21, "width_of_hyperbolic_range_eV": 0.0, "absorption_of_a_small_sphere_in_water_um2_per_um3": {"400 to 700 nm": 13, "700 to 1350 nm": 3.4}, "mean_interband_ε2_from_800_to_2500_nm": 33}, "structure": {"cell": {"a": 13.497, "b": 4.591, "c": 5.696, "beta": 97.9}, "sites": [["Mg", "4i", 0.0117, 0, 0.2531], ["Mg", "4i", 0.2078, 0, 0.651], ["Mg", "4i", 0.3836, 0, 0.0319], ["Pd", "4i", 0.1975, 0, 0.1484], ["Zn", "4i", 0.4054, 0, 0.5289]], "relaxed_in": "r²SCAN", "starting_structure": "a calculated one from the Alexandria database"}, "ground_state": {"method": "r²SCAN", "program": "dft", "energy_above_hull_meV_per_atom": 58, "magnetic_order": "none"}, "notes_on_the_results": {"notes": ["The free electrons' plasma energy is 6.79 eV (7.1 along b, 6.8 at 36° from c and 6.5 at 28° from a). With the transitions between bands, the lowest plasmon lies at 11.76 eV, where the mean ε₁ rises through zero and ε₂, with the free electrons' part, is 0.67.", "The mean ε₂ of the transitions between bands is already over 1 at 0.3 eV, the lowest energy that is looked at, so no onset is given. A clear window, in which it stays under 1 just above the plasmon, is looked for only where the plasmon lies under 5 eV.", "At 633 nm, depending on the polarisation, the reflectance runs from 73 to 79%, a contrast of 6 points.", "The absorption of a small sphere of it in water has no strong, clear peak between 0.5 and 5 eV, but rises to 181 μm² per μm³ by 5 eV. The sphere's plasmon needs ε₁ near −3.5 and a small ε₂."]}, "run_times": {"this_property": ["r²SCAN single point with independent-particle optics (10 atoms, 384 k-points, 124 bands, k·p interpolation between the k-points): 47 s on 16 vCPUs (AMD EPYC)."]}}